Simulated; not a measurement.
{"material": "amorphous Si₃₇Sb₂₀Te₄₃", "nominal_atomic_percent": {"Sb": 20.0, "Si": 37.0, "Te": 43.0}, "how_its_cells_were_made": "A learned potential (a NEP) cooled 6 melts of about 100 atoms (starting temperature 1200 K) at 0.7 K/ps, under 0.3 GPa, and another, PET-MAD, annealed them. VASP, in r²SCAN+rVV10 without spin, then relaxed each glass's atoms and volume at 0 K. The melts were cooled under a load, which was chosen to bring six trial glasses near their measured densities. So fast a quench leaves more disorder than a real glass has, and the composition may really crystallise or unmix.", "cell": "Number 1 of 6. One cell's values scatter about the glass's.", "atoms_in_the_cell": {"Sb": 20, "Si": 37, "Te": 43}, "structure": {"method": "A learned potential's quench, last relaxed in r²SCAN+rVV10 by our DFT code.", "cubic_cell_side_angstrom": 14.803, "positions_angstrom": {"Sb": [[10.43, 11.33, 6.25], [12.88, 12.22, 13.92], [6.45, 9.09, 12.41], [1.88, 3.27, 6.09], [14.12, 0.11, 14.69], [0.75, 5.57, 4.75], [13.53, 6.88, 2.04], [6.64, 3.64, 14.47], [2.78, 7.76, 10.42], [11.47, 8.05, 0.37], [8.02, 10.09, 7.23], [7.99, 6.18, 13.99], [0.79, 1.35, 2.09], [3.67, 0.28, 5.56], [3.32, 1.69, 0.72], [4.03, 12.18, 10.41], [5.26, 1.77, 7.58], [1.3, 8.83, 7.84], [8.07, 6.37, 5.43], [14.35, 13.26, 4.94]], "Si": [[2.35, 7.25, 5.98], [5.35, 9.72, 4.48], [5.97, 0.78, 11.49], [2.39, 2.39, 13.18], [4.09, 2.23, 11.54], [9.56, 11.08, 12.22], [7.81, 0.82, 4.64], [7.55, 8.92, 4.9], [11.33, 8.88, 9.23], [9.85, 7.83, 2.4], [5.44, 4.06, 12.13], [2.5, 4.35, 8.4], [3.36, 2.38, 9.28], [10.45, 6.68, 4.36], [1.57, 5.17, 0.63], [13.61, 5.94, 6.44], [12.0, 9.45, 7.06], [4.6, 12.6, 12.91], [3.8, 5.92, 7.31], [0.19, 5.11, 11.73], [12.25, 7.67, 5.54], [11.34, 0.05, 2.78], [0.29, 1.48, 12.66], [13.15, 11.98, 11.33], [7.81, 6.88, 1.66], [11.22, 10.83, 10.54], [5.22, 12.96, 5.35], [14.48, 6.89, 8.38], [1.19, 5.71, 9.7], [1.79, 12.99, 11.43], [7.92, 2.11, 11.07], [1.45, 1.01, 8.98], [1.95, 4.68, 13.23], [12.51, 4.07, 7.33], [11.1, 3.09, 5.62], [12.67, 7.05, 9.84], [0.49, 0.03, 10.86]], "Te": [[2.36, 13.43, 13.9], [1.85, 13.76, 7.62], [0.58, 10.78, 11.18], [3.58, 4.32, 1.87], [5.41, 11.84, 3.07], [6.49, 14.16, 13.54], [11.74, 1.37, 0.66], [14.17, 10.83, 7.06], [8.87, 0.27, 2.44], [9.12, 7.84, 8.59], [11.31, 4.87, 9.42], [9.65, 1.16, 9.72], [9.24, 10.08, 3.37], [7.5, 11.16, 10.76], [8.87, 2.34, 13.39], [4.01, 6.13, 12.71], [8.69, 2.68, 6.21], [14.23, 2.05, 7.55], [4.51, 10.93, 6.68], [1.09, 7.64, 0.7], [13.68, 7.24, 12.16], [7.37, 4.9, 3.11], [14.32, 3.78, 1.0], [13.08, 14.08, 9.95], [13.72, 8.96, 3.92], [4.36, 10.32, 13.86], [10.71, 5.48, 14.2], [1.73, 13.24, 3.35], [8.56, 9.74, 14.15], [5.79, 14.17, 9.39], [13.44, 3.1, 11.62], [4.8, 4.22, 5.74], [7.05, 4.38, 10.24], [12.13, 0.81, 5.07], [12.43, 12.59, 2.83], [11.42, 4.47, 3.53], [10.29, 13.18, 13.57], [7.55, 13.64, 6.19], [5.97, 8.51, 1.53], [5.64, 1.35, 3.55], [5.1, 7.45, 8.86], [3.58, 7.99, 3.9], [10.24, 12.51, 8.91]]}}, "density": {"method": "The volume that VASP's r²SCAN+rVV10 gave after the learned potential's quench.", "known_error": "It was about 4% under the measured density in 32 chalcogenide glasses and films.", "g_per_cm3": 4.59}, "thermal_conductivity": {"method": "Calculated by the harmonic theory of Allen and Feldman, in r²SCAN+rVV10 without spin, by our plane-wave PAW DFT code. That relaxed the cell's atoms again at its volume, to 0.003 eV/Å, and found its force constants by perturbation theory, at 300 eV and Γ. They were interpolated to 4×4×4 wavevectors. The long-ranged forces of the Born charges are left out in this cell, where the filled and empty levels at that k-point, which may be a defect's, lie within 0.5 eV, and the levels there are smeared by 0.05 eV. A mode's diffusivity sums its couplings to the others by the heat flux, and we gave that sum's delta function a Gaussian's standard deviation of 0.38 meV, which is four spacings of the lower half of the modes. The modes have Bose–Einstein statistics, and the structure is frozen at every temperature. Anharmonicity, the long free paths of sound waves, any electrons' heat and a film's interfaces are left out.", "known_error": "It usually reads low, and it failed its check on changes. For about 35 chalcogenide glasses and films at room temperature, it gave a median of about 0.75 of the measured value, and 0.6 to 1.15 for eight in ten. Most bulk selenides read about 0.7, as did Ge₂Sb₂Te₅, the best-measured film, while one laboratory's films and two Te-rich glasses mostly read high. It followed the changes among bulk Ge–Ga–Se glasses, but among like tellurides it did worse than assuming none. Other temperatures are unchecked, and many such glasses soften or crystallise below 600 K.", "at_300_k_w_per_m_k": 0.123, "along_x_y_and_z_at_300_k_w_per_m_k": [0.135, 0.123, 0.111], "by_temperature_w_per_m_k": {"100 K": 0.111, "150 K": 0.117, "200 K": 0.12, "250 K": 0.122, "300 K": 0.123, "400 K": 0.124, "500 K": 0.125, "600 K": 0.125}}, "run_times": ["r²SCAN+rVV10 relaxation, perturbation theory and Allen–Feldman sums in our DFT code (100 atoms): 870 s on 16 vCPUs (AMD EPYC)."]}